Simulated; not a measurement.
{"material": "amorphous BScO₃ on 4H-SiC", "family": "amorphous insulators on GaN and silicon carbide", "design": {"channel": "4H-SiC", "host": "Sc", "guest": "B", "share": 0.5, "nitrogen": 0}, "what": "one cell of amorphous BScO₃", "formula": "Sc24B24O72", "method": "Quenched from the melt with the learned potential PET-MAD, which also gave the vibrations, and relaxed with its cell in r²SCAN (our DFT code). The gap with vibrations is from one snapshot, so its difference from the gap at rest is noisy. A gap is at Γ. It passes over one filled level for every 20 anions, and up to as many empty ones that are spread over fewer than ten atoms. The optical permittivity is from r²SCAN in VASP.", "check_against_measurements": {"summary": "Barriers for holes were compared with 18 photoemission values from three groups, mostly of simple oxides on GaN. A change of insulator within one group's values was 0.63 eV off, against 1.03 eV for predicting no change, but among the metal oxides alone it was hardly better than predicting no change. Barriers for electrons failed the same check (1.6 eV off, no better than no change), and oxynitrides, the interface's own dipole and the other properties are unchecked.", "properties": {"barrier for holes": {"bar": "missed, with an error in a change of 0.63 eV, where 0.5 was allowed and predicting no change gives 1.03", "least_change_taken_as_resolved": "0.65 eV"}}, "failed": {"barrier for electrons": "an error in a change of 1.63 eV, against a bar of 0.50 and 1.60 for predicting no change"}}, "known_limit": "Against 12 measured cases on GaN and SiC, ten of this method's conduction edges were within about 0.8 eV, as often high as low. MgO's was about 3 eV too low, and that of an oxide of Al and Ti 1.5 eV too high. So a change in the barrier for electrons between insulators was no better than predicting none.", "caveats": ["By our own rule, a cell is partly crystallised if its cations' strongest Bragg peak is over half a perfect crystal's. Glassy ones have 0.15 to 0.4 of it, and some lie between.", "The hybrid's gaps of these glasses can miss those of real films by about 2 eV either way. Silica's is 9.9 eV against a measured 8.9 (Afanas'ev and Stesmans, 2000), and MgO's barriers on GaN are 2.3 eV for holes and 0.1 for electrons, against a measured 1.2 and 2.8 (Supardan and colleagues, 2019)."], "quench_ps": 13.8, "partly_crystallised": false, "density_g_cm3": 2.398, "optical_permittivity_zz": 2.745, "gap_ev": {"r2scan": 4.841, "hse06": 6.131, "dielectric_dependent_pbe0": 7.796, "dielectric_dependent_pbe0_with_vibrations": 7.69}, "cations": {"B": {"anions_around": 3.0, "median_bond_angstrom": 1.372}, "Sc": {"anions_around": 5.708, "median_bond_angstrom": 2.113}}, "largest_force_left_ev_angstrom": 0.048, "structure_from_learned_potential": {"lattice_angstrom": [[12.008, 0.0, 0.0], [0.0, 12.008, 0.0], [0.0, 0.0, 12.008]], "sites_fractional": [["O", 0.5668, 0.4916, 0.1315], ["B", 0.918, 0.5068, 0.9933], ["Sc", 0.387, 0.2473, 0.5731], ["B", 0.2336, 0.6756, 0.4139], ["Sc", 0.9737, 0.8734, 0.7736], ["O", 0.8307, 0.5, 0.6489], ["O", 0.2453, 0.7181, 0.1636], ["O", 0.7819, 0.0088, 0.016], ["O", 0.9603, 0.6786, 0.5226], ["Sc", 0.9451, 0.0669, 0.9759], ["O", 0.1231, 0.6119, 0.8818], ["Sc", 0.8411, 0.6663, 0.667], ["O", 0.6455, 0.6505, 0.9663], ["O", 0.9631, 0.5243, 0.3165], ["Sc", 0.8019, 0.7378, 0.9407], ["B", 0.8281, 0.9739, 0.366], ["O", 0.0198, 0.1744, 0.7148], ["B", 0.3397, 0.6702, 0.1124], ["O", 0.0162, 0.4481, 0.5895], ["Sc", 0.2809, 0.6052, 0.8518], ["O", 0.3645, 0.0911, 0.5991], ["O", 0.3621, 0.4178, 0.2331], ["O", 0.3579, 0.3381, 0.4138], ["O", 0.537, 0.3417, 0.9586], ["O", 0.7206, 0.2918, 0.1217], ["O", 0.9816, 0.6962, 0.7673], ["Sc", 0.2834, 0.4695, 0.5325], ["O", 0.338, 0.7186, 0.3915], ["Sc", 0.6173, 0.6486, 0.1303], ["O", 0.0478, 0.7046, 0.1679], ["O", 0.4216, 0.5571, 0.4791], ["O", 0.5264, 0.7201, 0.4142], ["Sc", 0.5758, 0.3763, 0.8004], ["O", 0.2981, 0.5028, 0.7059], ["O", 0.5535, 0.2792, 0.5159], ["O", 0.7597, 0.9155, 0.4361], ["O", 0.4494, 0.9682, 0.2481], ["O", 0.4294, 0.3489, 0.716], ["B", 0.4339, 0.6577, 0.4385], ["Sc", 0.7253, 0.908, 0.1496], ["O", 0.7047, 0.3405, 0.4094], ["O", 0.268, 0.2101, 0.2018], ["Sc", 0.8397, 0.9742, 0.5832], ["B", 0.6516, 0.6119, 0.8572], ["B", 0.2651, 0.8404, 0.7428], ["Sc", 0.4288, 0.4452, 0.0548], ["B", 0.1514, 0.9318, 0.888], ["B", 0.997, 0.11, 0.3912], ["Sc", 0.7254, 0.266, 0.5739], ["O", 0.5341, 0.3736, 0.3309], ["O", 0.9066, 0.0415, 0.426], ["O", 0.0759, 0.0166, 0.8823], ["O", 0.846, 0.0147, 0.8299], ["B", 0.9069, 0.4255, 0.6235], ["O", 0.2054, 0.6263, 0.5097], ["O", 0.6144, 0.0407, 0.1601], ["Sc", 0.455, 0.8126, 0.2787], ["B", 0.4884, 0.2431, 0.9892], ["O", 0.4413, 0.7046, 0.1506], ["O", 0.0417, 0.1848, 0.4596], ["O", 0.1587, 0.8719, 0.7865], ["O", 0.3106, 0.9177, 0.6714], ["B", 0.593, 0.3299, 0.4223], ["B", 0.0073, 0.08, 0.1806], ["O", 0.0189, 0.9831, 0.121], ["B", 0.2841, 0.0266, 0.6438], ["B", 0.8703, 0.7012, 0.4598], ["O", 0.8862, 0.311, 0.6224], ["O", 0.3141, 0.7469, 0.7746], ["O", 0.1504, 0.6739, 0.3329], ["O", 0.947, 0.8395, 0.9434], ["Sc", 0.6855, 0.1559, 0.0415], ["O", 0.8452, 0.8397, 0.6748], ["Sc", 0.6963, 0.4148, 0.2375], ["O", 0.5843, 0.5346, 0.814], ["B", 0.1477, 0.6945, 0.2192], ["B", 0.3672, 0.2043, 0.1553], ["O", 0.7669, 0.6865, 0.5103], ["Sc", 0.8781, 0.6392, 0.2107], ["Sc", 0.0618, 0.8375, 0.0596], ["O", 0.6167, 0.8046, 0.2318], ["O", 0.8267, 0.9736, 0.2554], ["B", 0.9663, 0.421, 0.2639], ["O", 0.1956, 0.8877, 0.9805], ["B", 0.7747, 0.9627, 0.9054], ["B", 0.4176, 0.3797, 0.3256], ["O", 0.0399, 0.0917, 0.2877], ["B", 0.5082, 0.053, 0.2031], ["O", 0.7154, 0.5935, 0.2646], ["B", 0.0684, 0.0756, 0.681], ["O", 0.3328, 0.5934, 0.0305], ["O", 0.3903, 0.2627, 0.0527], ["O", 0.0019, 0.9885, 0.6487], ["O", 0.8402, 0.2046, 0.9395], ["Sc", 0.8895, 0.3148, 0.0836], ["O", 0.9666, 0.1657, 0.1169], ["O", 0.463, 0.1587, 0.1993], ["Sc", 0.8452, 0.1947, 0.7664], ["O", 0.9322, 0.6062, 0.9328], ["O", 0.8563, 0.5167, 0.0899], ["O", 0.868, 0.366, 0.2507], ["O", 0.7134, 0.8723, 0.8947], ["Sc", 0.0535, 0.553, 0.4567], ["O", 0.3628, 0.4495, 0.8787], ["O", 0.1598, 0.43, 0.4204], ["B", 0.0184, 0.6353, 0.8562], ["O", 0.6989, 0.2892, 0.7387], ["O", 0.7393, 0.6575, 0.7998], ["B", 0.36, 0.4286, 0.7664], ["O", 0.7922, 0.7524, 0.1099], ["O", 0.955, 0.4081, 0.9607], ["O", 0.7732, 0.118, 0.6255], ["Sc", 0.692, 0.7398, 0.3731], ["O", 0.238, 0.3127, 0.5963], ["Sc", 0.0758, 0.2826, 0.5861], ["Sc", 0.2058, 0.3404, 0.286], ["O", 0.538, 0.1466, 0.9676], ["O", 0.0601, 0.3793, 0.2148], ["O", 0.1813, 0.076, 0.6625], ["O", 0.869, 0.7361, 0.3509]]}, "structure_after_r2scan": {"lattice_angstrom": [[11.847, -0.109, 0.031], [-0.109, 12.235, -0.061], [0.031, -0.061, 11.899]], "sites_fractional": [["O", 0.5687, 0.4888, 0.1301], ["B", 0.9198, 0.5063, 0.9896], ["Sc", 0.38, 0.2451, 0.5677], ["B", 0.2333, 0.6777, 0.4193], ["Sc", 0.9734, 0.873, 0.7743], ["O", 0.8348, 0.5015, 0.6593], ["O", 0.2525, 0.7137, 0.171], ["O", 0.7987, 0.0219, 0.0283], ["O", 0.9613, 0.676, 0.5243], ["Sc", 0.9547, 0.0829, 0.9726], ["O", 0.1218, 0.6094, 0.8725], ["Sc", 0.8373, 0.6673, 0.6647], ["O", 0.6426, 0.6471, 0.9654], ["O", 0.968, 0.5281, 0.3134], ["Sc", 0.8016, 0.7345, 0.9404], ["B", 0.8274, 0.9636, 0.3625], ["O", 0.0177, 0.1709, 0.725], ["B", 0.3425, 0.6645, 0.1143], ["O", 0.0159, 0.444, 0.5861], ["Sc", 0.2824, 0.6056, 0.8484], ["O", 0.3612, 0.0901, 0.593], ["O", 0.3638, 0.4167, 0.2299], ["O", 0.3558, 0.3382, 0.4107], ["O", 0.5358, 0.3444, 0.9531], ["O", 0.7213, 0.2948, 0.1228], ["O", 0.9774, 0.6997, 0.7677], ["Sc", 0.2847, 0.4699, 0.529], ["O", 0.34, 0.7186, 0.3966], ["Sc", 0.6195, 0.6448, 0.1322], ["O", 0.0513, 0.7148, 0.1699], ["O", 0.4243, 0.5566, 0.4744], ["O", 0.53, 0.7198, 0.4134], ["Sc", 0.5716, 0.3791, 0.7941], ["O", 0.2952, 0.5032, 0.7031], ["O", 0.5506, 0.2744, 0.513], ["O", 0.7572, 0.9084, 0.4359], ["O", 0.444, 0.9601, 0.2386], ["O", 0.4232, 0.351, 0.709], ["B", 0.4367, 0.6572, 0.4379], ["Sc", 0.7221, 0.9019, 0.1359], ["O", 0.7066, 0.3429, 0.4134], ["O", 0.2669, 0.2109, 0.2011], ["Sc", 0.8368, 0.9722, 0.5841], ["B", 0.6452, 0.6148, 0.8534], ["B", 0.2681, 0.8393, 0.7411], ["Sc", 0.4284, 0.4435, 0.0526], ["B", 0.153, 0.926, 0.8887], ["B", 0.9916, 0.1095, 0.394], ["Sc", 0.7227, 0.2596, 0.5725], ["O", 0.5358, 0.3712, 0.3296], ["O", 0.9037, 0.0349, 0.4234], ["O", 0.0774, 0.0089, 0.8818], ["O", 0.844, 0.0104, 0.8369], ["B", 0.9071, 0.4262, 0.6292], ["O", 0.2062, 0.6251, 0.5138], ["O", 0.6144, 0.0353, 0.157], ["Sc", 0.4537, 0.8096, 0.2774], ["B", 0.4927, 0.2455, 0.9877], ["O", 0.4469, 0.696, 0.1521], ["O", 0.031, 0.1816, 0.4693], ["O", 0.1603, 0.8678, 0.7861], ["O", 0.3128, 0.9186, 0.6708], ["B", 0.5935, 0.3286, 0.4223], ["B", 0.0113, 0.093, 0.1794], ["O", 0.0267, 0.0001, 0.1169], ["B", 0.284, 0.0252, 0.6449], ["B", 0.872, 0.6977, 0.459], ["O", 0.884, 0.3126, 0.6325], ["O", 0.3166, 0.7473, 0.7714], ["O", 0.1481, 0.6831, 0.3393], ["O", 0.9457, 0.8358, 0.9454], ["Sc", 0.6903, 0.1567, 0.0484], ["O", 0.8429, 0.8393, 0.6745], ["Sc", 0.6963, 0.4179, 0.238], ["O", 0.5798, 0.5356, 0.8085], ["B", 0.1501, 0.7002, 0.2241], ["B", 0.3672, 0.2005, 0.1533], ["O", 0.7658, 0.6816, 0.5079], ["Sc", 0.8816, 0.6394, 0.2102], ["Sc", 0.0563, 0.8488, 0.0656], ["O", 0.6173, 0.8032, 0.2295], ["O", 0.8276, 0.9557, 0.2515], ["B", 0.9676, 0.4261, 0.2617], ["O", 0.1947, 0.8838, 0.9832], ["B", 0.7815, 0.9665, 0.924], ["B", 0.4183, 0.3789, 0.3228], ["O", 0.0377, 0.1035, 0.2893], ["B", 0.5051, 0.045, 0.1968], ["O", 0.7181, 0.5931, 0.2652], ["B", 0.0674, 0.0742, 0.6879], ["O", 0.3316, 0.5908, 0.0299], ["O", 0.3937, 0.2609, 0.053], ["O", 0.9992, 0.9897, 0.6508], ["O", 0.8412, 0.2098, 0.9386], ["Sc", 0.8941, 0.3228, 0.0839], ["O", 0.9717, 0.1779, 0.1169], ["O", 0.46, 0.1486, 0.1947], ["Sc", 0.839, 0.1962, 0.7679], ["O", 0.9288, 0.6042, 0.9293], ["O", 0.8613, 0.513, 0.0903], ["O", 0.8678, 0.3705, 0.2537], ["O", 0.7145, 0.8775, 0.9349], ["Sc", 0.0537, 0.5525, 0.4582], ["O", 0.3578, 0.4474, 0.8762], ["O", 0.1641, 0.4392, 0.4108], ["B", 0.0159, 0.6356, 0.8522], ["O", 0.6909, 0.2852, 0.7353], ["O", 0.7285, 0.6695, 0.795], ["B", 0.3549, 0.4286, 0.763], ["O", 0.7929, 0.744, 0.1102], ["O", 0.9581, 0.4108, 0.9538], ["O", 0.7742, 0.1165, 0.6248], ["Sc", 0.695, 0.7456, 0.3717], ["O", 0.2318, 0.3132, 0.591], ["Sc", 0.0682, 0.2796, 0.595], ["Sc", 0.2045, 0.3423, 0.2811], ["O", 0.5457, 0.1527, 0.9668], ["O", 0.0595, 0.3842, 0.2068], ["O", 0.182, 0.0737, 0.6728], ["O", 0.8744, 0.7354, 0.3514]]}, "run_times": ["r²SCAN and HSE06 on the channel's crystal in our DFT code (8 atoms): 8 s on 16 vCPUs (Intel Xeon).", "melt, quench and vibrations of the glass with PET-MAD, 6 runs (120 atoms): 2,685 to 4,186 s each on 4 vCPUs (AMD EPYC).", "r²SCAN relaxation of the glass in our DFT code, 6 runs (120 atoms): 204 to 570 s each on 16 vCPUs (AMD EPYC, Intel Xeon).", "levels of the glass in our DFT code, once with HSE06 and twice with dielectric-dependent PBE0, 6 runs (120 atoms): 371 to 1,030 s each on 16 vCPUs (AMD EPYC, Intel Xeon).", "melt and quench of the insulator on the channel with PET-MAD, 10 runs (290 atoms): 714 to 3,155 s each on 16 vCPUs (AMD EPYC, Intel Xeon).", "r²SCAN relaxation of the stack in our DFT code, 10 runs (386 atoms): 198 to 707 s each on 16 vCPUs (AMD EPYC, Intel Xeon)."]}